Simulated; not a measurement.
{"formula": "Cs3Ce3PaSe8", "space_group": "R-3m", "property": "a calculation that gave no result", "of": {"calculation": "an absorption spectrum", "settings": {"gap": "HSE06", "wavelength": 589, "thickness": 500}}, "method": {"name": "an absorption spectrum, for the crystal as relaxed in r²SCAN+rVV10", "program": "dft"}, "notes": ["The remaining notes are on the crystal's structure and ground state.", "Few compounds of Pa have been made, so a missing competing phase is likelier than usual.", "r²SCAN leaves the 4f electron of trivalent Ce at the Fermi level, which can make an insulator a metal. A partly filled 4f shell has several states in r²SCAN, and a calculation can end in one that is up to 0.1 eV per atom above the lowest.", "A partly filled 5f shell has several states in r²SCAN, and a calculation can end in one that is up to 0.1 eV per atom above the lowest, with another gap and another ranking of the magnetic orders.", "Beside the open 4f shell of trivalent Ce, Eu or Yb, the gap in r²SCAN+rVV10 usually opens at the 4f levels, and was 4 to 8 times too narrow in our tests on five oxides.", "r²SCAN+rVV10 can choose the wrong magnetic order, or give one to a crystal that really has none."], "caution": "The crystal's structure or ground state is in some doubt; see the notes after the results.", "structure": {"cell": {"a": 8.696, "c": 25.26}, "sites": [["Cs", "9d", 0.5, 0, 0.5], ["Ce", "9e", 0.5, 0, 0], ["Pa", "3a", 0, 0, 0], ["Se", "6c", 0, 0, 0.27], ["Se", "18h", 0.1608, 0.8392, 0.0619]], "relaxed_in": "r²SCAN+rVV10", "starting_structure": "a calculated one from the Alexandria database"}, "ground_state": {"method": "r²SCAN+rVV10", "program": "dft", "energy_above_hull_meV_per_atom": 11, "magnetic_order": "ferrimagnetic", "kind_of_order_is_decided_in_this_method": false}, "notes_on_the_results": {"notes": ["The electrons settled in another state when the spectrum was calculated.", "The remaining notes are on the crystal's structure and ground state.", "The ground state's moments on protactinium are the spins alone, without the orbital moments that spin–orbit coupling brings. The real moments on protactinium, and their order, may be quite different, or they may vanish.", "The magnetic order is undecided, since the lowest states are too close to rank with confidence."]}, "run_times": {"this_calculation": ["r²SCAN+rVV10 single point with independent-particle optics (15 atoms, 128 k-points, 1 k-point for the optics, 74 empty bands, spin-polarised): 3.1 min on 16 vCPUs (Intel Xeon)."]}}